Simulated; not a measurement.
{"title": "GaH(g) → GaH*, on H-covered GaN(0001)-2×2 with N adatoms", "sort": "adsorption of a growth species", "process": "epitaxy on GaN from the vapour, or its doping, pretreatment or contamination", "equation": "GaH(g) → GaH*", "surface": "H-covered GaN(0001)-2×2 with N adatoms: the face that ends in Ga, with one adatom over a hollow and one rest atom in each 2×2 unit. Each dangling bond bears H. In the equation, * marks a group on the surface.", "molecules": ["gallium monohydride"], "series": [{"series": "adsorption of a growth species, as the reaction changes (crystal: GaN; face: (0001)-2×2 with N adatoms; cover: H)", "what_changes": "the reaction", "here": "GaH(g) → GaH*"}, {"series": "adsorption of a growth species, as the face changes (reaction: GaH(g) → GaH*; crystal: GaN; cover: H)", "what_changes": "the face", "here": "(0001)-2×2 with N adatoms"}, {"series": "adsorption of a growth species, as the crystal changes (reaction: GaH(g) → GaH*; face: (0001)-2×2 with N adatoms; cover: H)", "what_changes": "the crystal", "here": "GaN"}], "method": {"slab": "The slab has 8 atomic layers, and was built at the bulk's r²SCAN+rVV10 lattice constants. Its lowest two layers are held, as is the underside's ending of H on three dangling bonds in four and BF₃ on the fourth. The top's reconstruction and cover were chosen, and weren't tested against others. For this record DFT relaxed all but the 45 held atoms of the slab's 126 (Ga₄₈B₃N₅₁H₁₅F₉), in a periodic cell of 11.01 by 11.01 Å at 120° (1.05 nm²) that is 27.5 Å high.", "dft": "Plane-wave PAW DFT in our DFT code, with a cutoff of 570 eV (around which the plane waves fade out), a 2×2 mesh of k-points shifted from Γ by 0.5 and 0.5 of a step, Gaussian smearing of 0.02 eV and a dipole correction. Each gas is one molecule in a box, at the same cutoff. Structures were converged on r²SCAN+rVV10's own forces, to 0.03 eV/Å unless a doubt says otherwise, by our optimiser, in which a learned potential only chooses the next point. Each energy is then a single point with a search for lower electronic states, magnetic ones included. The values in HSE06-D3(BJ), rev-vdW-DF2, RPBE and ωB97M-V are such single points on r²SCAN+rVV10's structures, and not those methods' own minima or saddles. RPBE has no dispersion term, so can put a state that dispersion binds, as it does a large adsorbed molecule, far too high.", "search": "Where a state's sites or forms were searched, that was done with the potential PET-MAD (PET-MAD-S 1.6, learned from r²SCAN without spin), with D3(BJ) added. DFT relaxed the lowest few, and its lowest is given, passing over any that were seen to have split or swapped atoms. A lower form may exist."}, "known_errors": ["This sort of step hasn't been checked against measurements. Where 17 of our saddles' energies from the gas were set against experiments, mostly for small molecules on silicon and metals, r²SCAN+rVV10 was off by 0.38 eV on average (70% of their mean size), and too low in 16. On the same structures the error was 0.30 eV (55%) in rev-vdW-DF2, 0.28 eV (51%) in RPBE.", "On our structures, mostly of non-metals, VASP's single points repeated 133 of r²SCAN+rVV10's barriers to 0.008 eV on average (1% of their mean size), and 159 reaction energies to 0.012 eV (1%). A finer k-mesh moved such values by under 0.01 eV on average (under 1%), and by 0.17 eV at most.", "Energies are electronic ones, extrapolated to no smearing, with no zero-point, thermal or entropy terms and no spin–orbit coupling. They hold for this slab and coverage, and the slab's size wasn't varied for this case."], "doubts": ["Some of these results are doubtful; see the notes after them."], "values": [{"quantity": "adsorption energy", "definition": "The energy with the molecule in the lowest place that was found, less that of the surface and the molecule apart, so it's negative where it binds. No path from the gas was calculated. Forms in which it takes a covering atom from the surface, which can lie lower, were passed over.", "eV": {"r²SCAN+rVV10": -2.6, "HSE06-D3(BJ)": -2.62, "rev-vdW-DF2": -2.14, "RPBE": -1.69, "ωB97M-V": -2.42}, "agreement": "The slab's 4 methods with dispersion agree on the sign, and span 0.48 eV, or 18% of r²SCAN+rVV10's value. RPBE, without dispersion, has the same sign as r²SCAN+rVV10."}], "states": {"about": "All of these are r²SCAN+rVV10's, unless a key names another method. An atom's number is its place in the cell, and a bonded neighbour is any atom within about 1.3 times the sum of the covalent radii, which at a saddle can be a mere contact. A slab's gap and edges are those of the whole thin slab at its k-points, surface states and underside included, so they aren't the material's own. Those points omit Γ, so they can overstate even the slab's gap, and serve only to compare states. Where a molecule has no bound empty level, its LUMO is a state of its box. The dipole is the whole cell's, and is positive where its positive end is on top.", "each": [{"state": "the surface", "formula": "Ga₄₈B₃N₅₁H₁₅F₉", "forms_relaxed_by_dft": 1, "gap_eV": {"r²SCAN+rVV10": 2.74, "HSE06-D3(BJ)": 3.58}, "band_edges_from_the_vacuum_eV": {"r²SCAN+rVV10": {"highest_filled": -5.55, "lowest_empty": -2.81}, "HSE06-D3(BJ)": {"highest_filled": -6.02, "lowest_empty": -2.44}}, "dipole_e_Å": 1.58}, {"state": "GaH in the gas", "formula": "GaH", "bonded_neighbours_Å": {"Ga1": "H2 1.67", "H2": "Ga1 1.67"}, "bader_charges_e": {"Ga1": 0.51, "H2": -0.51}, "homo_lumo_gap_eV": {"r²SCAN+rVV10": 3.02, "HSE06-D3(BJ)": 3.52}}, {"state": "GaH on the surface", "formula": "Ga₄₉B₃N₅₁H₁₆F₉", "forms_relaxed_by_dft": 3, "bonded_neighbours_Å": {"Ga127": "H128 1.55, N119 1.93, Ga7 2.40", "H128": "Ga127 1.55"}, "bader_charges_e": {"Ga127": 0.8, "H128": -0.37}, "gap_eV": {"r²SCAN+rVV10": 2.62, "HSE06-D3(BJ)": 3.33}, "band_edges_from_the_vacuum_eV": {"r²SCAN+rVV10": {"highest_filled": -5.5, "lowest_empty": -2.88}, "HSE06-D3(BJ)": {"highest_filled": -5.83, "lowest_empty": -2.5}}, "dipole_e_Å": 1.48, "positions_Å": "Ga7 0.82 4.77 16.52; N119 3.44 4.77 17.97; Ga127 1.68 4.76 18.77; H128 1.71 4.76 20.32"}]}, "notes_on_the_results": {"doubts": ["With the molecule on it, the slab's own Ga7–N119 parted, so the adsorption energy includes that opening."]}, "run_times": ["relaxations with the learned potential PET-MAD and D3(BJ) (128 atoms): 292 s on 8 vCPUs (AMD EPYC).", "r²SCAN+rVV10 relaxation in our DFT code, with the learned potential PET-MAD choosing the steps, 4 runs (126 to 128 atoms): 82 to 345 s each on 16 vCPUs (AMD EPYC).", "r²SCAN+rVV10 single point in our DFT code, with a search for lower electronic states, 4 runs (126 to 128 atoms): 223 to 557 s each on 16 vCPUs (AMD EPYC, AMD EPYC 9755, Intel Xeon).", "rev-vdW-DF2 single point in our DFT code, with a search for lower electronic states, 2 runs (126 to 128 atoms): 105 to 345 s each on 16 vCPUs (AMD EPYC, Intel Xeon).", "RPBE single point in our DFT code, with a search for lower electronic states, 2 runs (126 to 128 atoms): 86 to 219 s each on 16 vCPUs (AMD EPYC, Intel Xeon).", "HSE06-D3(BJ) single point in our DFT code, with a search for lower electronic states (126 atoms): 24 s on one H200.", "ωB97M-V single point in our DFT code, with a search for lower electronic states (126 atoms): 58 s on one H200.", "r²SCAN+rVV10 relaxation of a molecule in our DFT code, with the learned potential PET-MAD choosing the steps (2 atoms): 35 s on 8 vCPUs (AMD EPYC).", "r²SCAN+rVV10 single point of a molecule in our DFT code, with a search for lower electronic states (2 atoms): 52 s on 8 vCPUs (AMD EPYC).", "rev-vdW-DF2 single point of a molecule in our DFT code, with a search for lower electronic states (2 atoms): 16 s on 8 vCPUs (AMD EPYC).", "RPBE single point of a molecule in our DFT code, with a search for lower electronic states (2 atoms): 9 s on 8 vCPUs (AMD EPYC).", "HSE06-D3(BJ) single point of a molecule in our DFT code, with a search for lower electronic states (2 atoms): 16 s on 8 vCPUs (AMD EPYC).", "ωB97M-V single point of a molecule in our DFT code, with a search for lower electronic states (2 atoms): 58 s on 8 vCPUs (AMD EPYC).", "HSE06-D3(BJ) single point in our DFT code, with a search for lower electronic states (128 atoms): 960 s on 16 vCPUs (AMD EPYC).", "ωB97M-V single point in our DFT code, with a search for lower electronic states (128 atoms): 6,176 s on 16 vCPUs (AMD EPYC 9755)."]}